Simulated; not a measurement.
{"formula": "NaMg2V3O10", "space_group": "P-1", "property": "infrared spectrum", "method": {"name": "r²SCAN, from the harmonic vibrations at Γ and the Born charges", "program": "dft", "known_error": "In our tests of r²SCAN on 200 measured infrared and Raman lines of 41 crystals, half of the frequencies were within 1.6% and nine in ten within 7%, soft ones worst, but no intensity was compared with a measurement."}, "notes": ["By symmetry, the optical modes are 48Ag, seen in Raman spectra alone; and 45Au, seen in infrared spectra alone.", "Only a few kinds of bond are examined in naming a mode's motion, so it may also stretch others.", "The lines are at their harmonic, transverse frequencies. Stability away from Γ wasn't calculated. Intensities are areas, averaged over directions and for a mole of the formula as it's written. A relative one has the largest as 100, and is null where symmetry forbids the line. Only the main shares of the kinetic energy are given.", "The remaining notes are on the crystal's structure and ground state.", "In a chromate or an alkali metal's vanadate, the gap in r²SCAN can be too wide, as four were by 15 to 23% in our tests."], "caution": "Some of these results are doubtful; see the notes after them.", "structure": {"cell": {"a": 6.735, "b": 6.76, "c": 9.597, "alpha": 104.83, "beta": 100.33, "gamma": 101.78}, "sites": [["Na", "2i", 0.1447, 0.0206, 0.3678], ["Mg", "2i", 0.2559, 0.4302, 0.7049], ["Mg", "2i", 0.2915, 0.8159, 0.9819], ["V", "2i", 0.2685, 0.3375, 0.0455], ["V", "2i", 0.2729, 0.5727, 0.3861], ["V", "2i", 0.3866, 0.9508, 0.6906], ["O", "2i", 0.0224, 0.2406, 0.0411], ["O", "2i", 0.0582, 0.6345, 0.322], ["O", "2i", 0.2231, 0.3963, 0.4764], ["O", "2i", 0.2267, 0.105, 0.6531], ["O", "2i", 0.2734, 0.7568, 0.7558], ["O", "2i", 0.2871, 0.4964, 0.9333], ["O", "2i", 0.371, 0.1318, 0.9871], ["O", "2i", 0.372, 0.9117, 0.2094], ["O", "2i", 0.4038, 0.481, 0.2429], ["O", "2i", 0.4339, 0.8068, 0.5189]], "relaxed_in": "r²SCAN", "starting_structure": "a measured one from the Crystallography Open Database"}, "values": {"infrared_active_lines": 45, "strongest_line_cm-1": 687, "its_intensity_km_per_mol": 2957, "total_intensity_km_per_mol": 12663, "highest_polar_longitudinal_frequency_cm-1": 1033, "lines": [{"frequency_cm-1": 84, "symmetry": "Ag", "relative_intensity": null, "raman_active": true, "kinetic_energy": "Na 55%, O 26%, V 17%"}, {"frequency_cm-1": 95, "symmetry": "Au", "relative_intensity": 1, "raman_active": false, "kinetic_energy": "Na 72%, O 15%"}, {"frequency_cm-1": 98, "symmetry": "Au", "relative_intensity": 0, "raman_active": false, "kinetic_energy": "O 46%, V 32%", "motion": "bends V₃O₁₀ groups"}, {"frequency_cm-1": 101, "symmetry": "Ag", "relative_intensity": null, "raman_active": true, "kinetic_energy": "O 48%, V 35%"}, {"frequency_cm-1": 113, "symmetry": "Ag", "relative_intensity": null, "raman_active": true, "kinetic_energy": "O 46%, V 32%, Na 15%"}, {"frequency_cm-1": 115, "symmetry": "Ag", "relative_intensity": null, "raman_active": true, "kinetic_energy": "O 57%, Na 21%, V 18%"}, {"frequency_cm-1": 117, "symmetry": "Au", "relative_intensity": 0, "raman_active": false, "kinetic_energy": "O 45%, V 30%"}, {"frequency_cm-1": 122, "symmetry": "Ag", "relative_intensity": null, "raman_active": true, "kinetic_energy": "O 41%, Na 30%, V 26%"}, {"frequency_cm-1": 125, "symmetry": "Au", "relative_intensity": 0, "raman_active": false, "kinetic_energy": "Na 38%, O 34%, V 23%"}, {"frequency_cm-1": 125, "symmetry": "Ag", "relative_intensity": null, "raman_active": true, "kinetic_energy": "O 48%, V 31%, Mg 18%"}, {"frequency_cm-1": 139, "symmetry": "Ag", "relative_intensity": null, "raman_active": true, "kinetic_energy": "O 50%, V 29%"}, {"frequency_cm-1": 145, "symmetry": "Au", "relative_intensity": 0, "raman_active": false, "kinetic_energy": "O 65%, V 24%", "motion": "bends V₃O₁₀ groups"}, {"frequency_cm-1": 148, "symmetry": "Ag", "relative_intensity": null, "raman_active": true, "kinetic_energy": "O 48%, V 45%", "motion": "shifts V₃O₁₀ groups"}, {"frequency_cm-1": 153, "symmetry": "Ag", "relative_intensity": null, "raman_active": true, "kinetic_energy": "O 49%, V 31%, Na 17%", "motion": "bends V₃O₁₀ groups"}, {"frequency_cm-1": 163, "symmetry": "Ag", "relative_intensity": null, "raman_active": true, "kinetic_energy": "O 66%, V 23%", "motion": "bends V₃O₁₀ groups"}, {"frequency_cm-1": 164, "symmetry": "Au", "relative_intensity": 0, "raman_active": false, "kinetic_energy": "O 83%", "motion": "bends V₃O₁₀ groups"}, {"frequency_cm-1": 172, "symmetry": "Au", "relative_intensity": 0, "raman_active": false, "kinetic_energy": "O 46%, Na 28%, V 20%"}, {"frequency_cm-1": 180, "symmetry": "Au", "relative_intensity": 0, "raman_active": false, "kinetic_energy": "O 55%, V 25%, Na 19%", "motion": "bends V₃O₁₀ groups"}, {"frequency_cm-1": 182, "symmetry": "Ag", "relative_intensity": null, "raman_active": true, "kinetic_energy": "O 47%, V 33%", "motion": "bends V₃O₁₀ groups"}, {"frequency_cm-1": 182, "symmetry": "Au", "relative_intensity": 0, "raman_active": false, "kinetic_energy": "O 58%, V 19%, Na 17%"}, {"frequency_cm-1": 184, "symmetry": "Ag", "relative_intensity": null, "raman_active": true, "kinetic_energy": "O 45%, Na 33%"}, {"frequency_cm-1": 193, "symmetry": "Au", "relative_intensity": 5, "raman_active": false, "kinetic_energy": "O 41%, Na 34%, V 20%"}, {"frequency_cm-1": 194, "symmetry": "Ag", "relative_intensity": null, "raman_active": true, "kinetic_energy": "Na 61%, O 19%, V 17%"}, {"frequency_cm-1": 196, "symmetry": "Ag", "relative_intensity": null, "raman_active": true, "kinetic_energy": "O 62%, V 23%"}, {"frequency_cm-1": 201, "symmetry": "Au", "relative_intensity": 5, "raman_active": false, "kinetic_energy": "O 65%, Na 18%", "motion": "bends V₃O₁₀ groups"}, {"frequency_cm-1": 209, "symmetry": "Au", "relative_intensity": 1, "raman_active": false, "kinetic_energy": "O 58%, V 21%, Mg 16%", "motion": "bends V₃O₁₀ groups"}, {"frequency_cm-1": 217, "symmetry": "Au", "relative_intensity": 0, "raman_active": false, "kinetic_energy": "O 76%"}, {"frequency_cm-1": 220, "symmetry": "Ag", "relative_intensity": null, "raman_active": true, "kinetic_energy": "O 65%, V 18%", "motion": "bends V₃O₁₀ groups"}, {"frequency_cm-1": 221, "symmetry": "Ag", "relative_intensity": null, "raman_active": true, "kinetic_energy": "O 52%, Mg 25%"}, {"frequency_cm-1": 230, "symmetry": "Au", "relative_intensity": 2, "raman_active": false, "kinetic_energy": "O 64%, Mg 16%", "motion": "bends V₃O₁₀ groups"}, {"frequency_cm-1": 238, "symmetry": "Ag", "relative_intensity": null, "raman_active": true, "kinetic_energy": "Mg 47%, O 41%"}, {"frequency_cm-1": 247, "symmetry": "Ag", "relative_intensity": null, "raman_active": true, "kinetic_energy": "O 87%", "motion": "bends V₃O₁₀ groups"}, {"frequency_cm-1": 258, "symmetry": "Au", "relative_intensity": 1, "raman_active": false, "kinetic_energy": "O 74%, Mg 17%", "motion": "bends V₃O₁₀ groups"}, {"frequency_cm-1": 272, "symmetry": "Ag", "relative_intensity": null, "raman_active": true, "kinetic_energy": "O 76%", "motion": "bends V₃O₁₀ groups"}, {"frequency_cm-1": 277, "symmetry": "Au", "relative_intensity": 3, "raman_active": false, "kinetic_energy": "O 47%, Mg 32%, V 20%", "motion": "bends V₃O₁₀ groups"}, {"frequency_cm-1": 283, "symmetry": "Au", "relative_intensity": 7, "raman_active": false, "kinetic_energy": "O 66%, Mg 17%, V 16%", "motion": "bends V₃O₁₀ groups"}, {"frequency_cm-1": 286, "symmetry": "Ag", "relative_intensity": null, "raman_active": true, "kinetic_energy": "O 51%, Mg 32%, V 17%", "motion": "bends V₃O₁₀ groups"}, {"frequency_cm-1": 293, "symmetry": "Ag", "relative_intensity": null, "raman_active": true, "kinetic_energy": "O 48%, Mg 39%"}, {"frequency_cm-1": 297, "symmetry": "Au", "relative_intensity": 8, "raman_active": false, "kinetic_energy": "Mg 45%, O 43%"}, {"frequency_cm-1": 305, "symmetry": "Ag", "relative_intensity": null, "raman_active": true, "kinetic_energy": "O 67%, Mg 19%", "motion": "bends V₃O₁₀ groups"}, {"frequency_cm-1": 310, "symmetry": "Au", "relative_intensity": 12, "raman_active": false, "kinetic_energy": "O 47%, Mg 42%", "motion": "stretches Mg–O"}, {"frequency_cm-1": 313, "symmetry": "Au", "relative_intensity": 4, "raman_active": false, "kinetic_energy": "O 59%, Mg 27%", "motion": "bends V₃O₁₀ groups"}, {"frequency_cm-1": 316, "symmetry": "Ag", "relative_intensity": null, "raman_active": true, "kinetic_energy": "O 54%, Mg 36%", "motion": "bends V₃O₁₀ groups"}, {"frequency_cm-1": 316, "symmetry": "Au", "relative_intensity": 0, "raman_active": false, "kinetic_energy": "O 74%", "motion": "bends V₃O₁₀ groups"}, {"frequency_cm-1": 324, "symmetry": "Au", "relative_intensity": 6, "raman_active": false, "kinetic_energy": "Mg 54%, O 31%", "motion": "stretches Mg–O"}, {"frequency_cm-1": 327, "symmetry": "Ag", "relative_intensity": null, "raman_active": true, "kinetic_energy": "Mg 57%, O 36%", "motion": "stretches Mg–O"}, {"frequency_cm-1": 329, "symmetry": "Au", "relative_intensity": 3, "raman_active": false, "kinetic_energy": "O 67%, Mg 27%", "motion": "bends V₃O₁₀ groups"}, {"frequency_cm-1": 335, "symmetry": "Ag", "relative_intensity": null, "raman_active": true, "kinetic_energy": "Mg 49%, O 40%", "motion": "stretches Mg–O"}, {"frequency_cm-1": 344, "symmetry": "Au", "relative_intensity": 5, "raman_active": false, "kinetic_energy": "O 57%, Mg 28%", "motion": "bends V₃O₁₀ groups"}, {"frequency_cm-1": 350, "symmetry": "Ag", "relative_intensity": null, "raman_active": true, "kinetic_energy": "Mg 45%, O 44%", "motion": "stretches Mg–O"}, {"frequency_cm-1": 350, "symmetry": "Au", "relative_intensity": 5, "raman_active": false, "kinetic_energy": "O 54%, Mg 32%", "motion": "bends V₃O₁₀ groups"}, {"frequency_cm-1": 361, "symmetry": "Au", "relative_intensity": 8, "raman_active": false, "kinetic_energy": "O 72%, Mg 18%", "motion": "bends V₃O₁₀ groups"}, {"frequency_cm-1": 364, "symmetry": "Ag", "relative_intensity": null, "raman_active": true, "kinetic_energy": "O 85%", "motion": "bends V₃O₁₀ groups"}, {"frequency_cm-1": 365, "symmetry": "Au", "relative_intensity": 2, "raman_active": false, "kinetic_energy": "O 84%", "motion": "bends V₃O₁₀ groups"}, {"frequency_cm-1": 371, "symmetry": "Ag", "relative_intensity": null, "raman_active": true, "kinetic_energy": "O 77%", "motion": "bends V₃O₁₀ groups"}, {"frequency_cm-1": 376, "symmetry": "Ag", "relative_intensity": null, "raman_active": true, "kinetic_energy": "O 81%", "motion": "bends V₃O₁₀ groups"}, {"frequency_cm-1": 387, "symmetry": "Au", "relative_intensity": 1, "raman_active": false, "kinetic_energy": "O 62%, Mg 25%", "motion": "bends V₃O₁₀ groups"}, {"frequency_cm-1": 387, "symmetry": "Ag", "relative_intensity": null, "raman_active": true, "kinetic_energy": "O 92%", "motion": "bends V₃O₁₀ groups"}, {"frequency_cm-1": 390, "symmetry": "Ag", "relative_intensity": null, "raman_active": true, "kinetic_energy": "O 76%, Mg 17%", "motion": "bends V₃O₁₀ groups"}, {"frequency_cm-1": 391, "symmetry": "Au", "relative_intensity": 3, "raman_active": false, "kinetic_energy": "O 80%", "motion": "bends V₃O₁₀ groups"}, {"frequency_cm-1": 400, "symmetry": "Ag", "relative_intensity": null, "raman_active": true, "kinetic_energy": "O 85%", "motion": "bends V₃O₁₀ groups"}, {"frequency_cm-1": 402, "symmetry": "Au", "relative_intensity": 1, "raman_active": false, "kinetic_energy": "O 77%, V 17%", "motion": "bends V₃O₁₀ groups"}, {"frequency_cm-1": 411, "symmetry": "Ag", "relative_intensity": null, "raman_active": true, "kinetic_energy": "O 71%, Mg 17%", "motion": "bends V₃O₁₀ groups"}, {"frequency_cm-1": 412, "symmetry": "Ag", "relative_intensity": null, "raman_active": true, "kinetic_energy": "O 74%", "motion": "bends V₃O₁₀ groups"}, {"frequency_cm-1": 419, "symmetry": "Au", "relative_intensity": 6, "raman_active": false, "kinetic_energy": "O 80%", "motion": "bends V₃O₁₀ groups"}, {"frequency_cm-1": 427, "symmetry": "Ag", "relative_intensity": null, "raman_active": true, "kinetic_energy": "O 83%", "motion": "bends V₃O₁₀ groups"}, {"frequency_cm-1": 431, "symmetry": "Ag", "relative_intensity": null, "raman_active": true, "kinetic_energy": "O 69%, Mg 19%", "motion": "bends V₃O₁₀ groups"}, {"frequency_cm-1": 440, "symmetry": "Au", "relative_intensity": 18, "raman_active": false, "kinetic_energy": "O 73%, Mg 24%", "motion": "bends V₃O₁₀ groups"}, {"frequency_cm-1": 455, "symmetry": "Au", "relative_intensity": 1, "raman_active": false, "kinetic_energy": "O 88%", "motion": "bends V₃O₁₀ groups"}, {"frequency_cm-1": 566, "symmetry": "Au", "relative_intensity": 9, "raman_active": false, "kinetic_energy": "O 55%, V 44%", "motion": "stretches V–O"}, {"frequency_cm-1": 569, "symmetry": "Ag", "relative_intensity": null, "raman_active": true, "kinetic_energy": "O 60%, V 39%", "motion": "stretches V–O"}, {"frequency_cm-1": 587, "symmetry": "Au", "relative_intensity": 4, "raman_active": false, "kinetic_energy": "O 70%, V 28%", "motion": "stretches V–O symmetrically"}, {"frequency_cm-1": 588, "symmetry": "Ag", "relative_intensity": null, "raman_active": true, "kinetic_energy": "O 69%, V 31%", "motion": "stretches V–O"}, {"frequency_cm-1": 687, "symmetry": "Au", "relative_intensity": 100, "raman_active": false, "kinetic_energy": "O 75%, V 25%", "motion": "stretches V–O antisymmetrically"}, {"frequency_cm-1": 710, "symmetry": "Ag", "relative_intensity": null, "raman_active": true, "kinetic_energy": "O 76%, V 24%", "motion": "stretches V–O antisymmetrically"}, {"frequency_cm-1": 783, "symmetry": "Au", "relative_intensity": 12, "raman_active": false, "kinetic_energy": "O 77%, V 23%", "motion": "stretches V–O"}, {"frequency_cm-1": 789, "symmetry": "Ag", "relative_intensity": null, "raman_active": true, "kinetic_energy": "O 76%, V 23%", "motion": "stretches V–O"}, {"frequency_cm-1": 831, "symmetry": "Au", "relative_intensity": 91, "raman_active": false, "kinetic_energy": "O 65%, V 35%", "motion": "stretches V–O antisymmetrically"}, {"frequency_cm-1": 832, "symmetry": "Ag", "relative_intensity": null, "raman_active": true, "kinetic_energy": "O 71%, V 29%", "motion": "stretches V–O antisymmetrically"}, {"frequency_cm-1": 851, "symmetry": "Au", "relative_intensity": 10, "raman_active": false, "kinetic_energy": "O 73%, V 27%", "motion": "stretches V–O antisymmetrically"}, {"frequency_cm-1": 868, "symmetry": "Ag", "relative_intensity": null, "raman_active": true, "kinetic_energy": "O 76%, V 24%", "motion": "stretches V–O antisymmetrically"}, {"frequency_cm-1": 878, "symmetry": "Au", "relative_intensity": 44, "raman_active": false, "kinetic_energy": "O 69%, V 31%", "motion": "stretches V–O antisymmetrically"}, {"frequency_cm-1": 889, "symmetry": "Ag", "relative_intensity": null, "raman_active": true, "kinetic_energy": "O 75%, V 25%", "motion": "stretches V–O antisymmetrically"}, {"frequency_cm-1": 896, "symmetry": "Au", "relative_intensity": 0, "raman_active": false, "kinetic_energy": "O 88%", "motion": "stretches V–O"}, {"frequency_cm-1": 903, "symmetry": "Ag", "relative_intensity": null, "raman_active": true, "kinetic_energy": "O 77%, V 23%", "motion": "stretches V–O"}, {"frequency_cm-1": 911, "symmetry": "Ag", "relative_intensity": null, "raman_active": true, "kinetic_energy": "O 78%, V 22%", "motion": "stretches V–O"}, {"frequency_cm-1": 915, "symmetry": "Au", "relative_intensity": 9, "raman_active": false, "kinetic_energy": "O 80%, V 20%", "motion": "stretches V–O"}, {"frequency_cm-1": 928, "symmetry": "Ag", "relative_intensity": null, "raman_active": true, "kinetic_energy": "O 74%, V 25%", "motion": "stretches V–O"}, {"frequency_cm-1": 952, "symmetry": "Au", "relative_intensity": 4, "raman_active": false, "kinetic_energy": "O 83%, V 17%", "motion": "stretches V–O"}, {"frequency_cm-1": 967, "symmetry": "Au", "relative_intensity": 7, "raman_active": false, "kinetic_energy": "O 78%, V 22%", "motion": "stretches V–O"}, {"frequency_cm-1": 974, "symmetry": "Ag", "relative_intensity": null, "raman_active": true, "kinetic_energy": "O 81%, V 19%", "motion": "stretches V–O"}, {"frequency_cm-1": 983, "symmetry": "Au", "relative_intensity": 22, "raman_active": false, "kinetic_energy": "O 78%, V 22%", "motion": "stretches V–O"}, {"frequency_cm-1": 985, "symmetry": "Ag", "relative_intensity": null, "raman_active": true, "kinetic_energy": "O 80%, V 20%", "motion": "stretches V–O"}]}, "ground_state": {"method": "r²SCAN", "program": "dft", "energy_above_hull_meV_per_atom": 0, "magnetic_order": "none"}, "notes_on_the_results": {"notes": ["The second strongest line, at 831 cm⁻¹, is 91% as strong as the strongest, so a small error could make them change places.", "The Born charges, as means over directions and each element's atoms, are 1.17 for Na, 2.61 for Mg, 3.72 for V and −1.76 for O. A line's dipole needn't follow from the mean Born charges, since their principal values run from 2.11 to 3.08 for Mg, from 2.85 to 4.78 for V and from −4.47 to −0.58 for O."]}, "run_times": {"this_property": ["r²SCAN DFPT Γ-point phonons, permittivity and Born charges with their ground state (32 atoms, 30 k-points, further k-points of its own for the field's response): 62 s on 16 vCPUs (AMD EPYC)."]}}